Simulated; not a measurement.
{"formula": "Ti3CrPd12", "space_group": "P4/mmm", "property": "orbital make-up of the electronic states", "method": {"name": "r²SCAN, with Löwdin's projections of the states", "program": "our DFT code", "known_error": "In our tests on 61 crystals, our DFT code and VASP agreed within 0.05 eV on a centre and 1 point on a share nine times in ten, but another choice of orbitals often changes a share by 10 to 60% of itself, and typically moves a centre by 0.1 eV, or by 0.3 for an early metal's d and 0.7 for a metal's p."}, "notes": ["Our DFT code projects the states on free atoms' orbitals, made orthogonal by Löwdin's method, and our own script averages over energy, so counts and shares are approximate.", "A shell's centre is the mean energy of the middle 80% of its filled states, over all its element's atoms, and its marks are the means around their 10% and 90% points. Its count includes its share of the bonds, so a formally empty shell has one too.", "Energies are from the Fermi level, and states are counted down to −12 eV, or −17 for Ti 3d and Cr 3d. A shell may have gaps between its marks, so its centre is a mean and needn't be a level. Weight in a distant band can pull a mark far out, and the centre too.", "Densities of states are of both spins, and are converged to about 5%, except beside narrow peaks and in dips. Those at the Fermi level are averaged over about 0.1 eV, so beside a steep edge they take in its tail.", "The rest of the states lies in shells that aren't named, such as most elements' outer s, or in no orbital, as between the atoms. Most metals' empty p shells aren't projected on, so their neighbours' counts and shares take in part of that weight.", "The remaining notes are on the crystal's structure and ground state.", "A non-collinear magnetic order, of which none was calculated, may be lower.", "r²SCAN can give a metal moments that are too large, or that the real one lacks, and can choose the wrong order."], "caution": "The crystal's structure or ground state is in some doubt; see the notes after the results.", "structure": {"cell": {"a": 3.894, "c": 15.613}, "sites": [["Ti", "1a", 0, 0, 0], ["Ti", "2g", 0, 0, 0.2535], ["Cr", "1b", 0, 0, 0.5], ["Pd", "1c", 0.5, 0.5, 0], ["Pd", "1d", 0.5, 0.5, 0.5], ["Pd", "2h", 0.5, 0.5, 0.2476], ["Pd", "4i", 0, 0.5, 0.1236], ["Pd", "4i", 0, 0.5, 0.3711]], "relaxed_in": "r²SCAN", "starting_structure": "a calculated one from the Alexandria database"}, "values": {"filled_shells": {"Ti 3d": {"electrons_per_atom": 2.6, "centre_eV": -2.61, "lower_mark_eV": -5.0, "upper_mark_eV": -0.5}, "Cr 3d": {"electrons_per_atom": 4.8, "centre_eV": -1.55, "lower_mark_eV": -4.1, "upper_mark_eV": -0.2}, "Pd 4d": {"electrons_per_atom": 9.3, "centre_eV": -3.11, "lower_mark_eV": -5.0, "upper_mark_eV": -1.1}}, "states_at_the_fermi_level_per_eV_per_atom": 0.45, "mean_states_per_eV_per_atom_in_ranges_from_the_fermi_level": {"−1.5 to 0 eV": 1.0, "−0.3 to 0 eV": 0.76, "0 to 0.3 eV": 0.26, "0 to 1.5 eV": 0.94}, "shares_at_the_fermi_level_percent": {"Pd 4d": 36, "Ti 3d": 23, "Cr 3d": 20, "the rest": 22}, "states_at_the_fermi_level_per_eV_per_atom_of_its_element": {"Ti 3d": 0.54, "Cr 3d": 1.42, "Pd 4d": 0.22}}, "ground_state": {"method": "r²SCAN", "program": "our DFT code", "energy_above_hull_meV_per_atom": 0, "magnetic_order": "antiferromagnetic", "kind_of_order_is_decided_in_this_method": false}, "notes_on_the_results": {"notes": ["Within 1.5 eV of the Fermi level the density of states, per eV and atom and averaged over about 0.1 eV, is highest (1.90) at +1.00 eV. Within 1.5 eV of the Fermi level it is lowest (0.19) at +0.25 eV.", "The remaining notes are on the crystal's structure and ground state.", "The magnetic order is undecided, since the lowest states are too close to rank with confidence."]}, "run_times": {"this_property": ["Our DFT code, r²SCAN single point with density of states (32 atoms, 147 k-points, 720-point k-mesh for the density of states, spin-polarised): 3.8 min on 16 vCPUs (AMD EPYC)."]}}